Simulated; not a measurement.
{"formula": "FeGa2Se4", "space_group": "P-42m", "property": "lattice thermal conductivity", "of": {"temperature_K": 600}, "method": {"name": "the phonons' Boltzmann equation with three-phonon, four-phonon and isotope scattering but none by spins, and wave-like tunnelling between branches, on forces from r²SCAN", "program": "The DFT code, phono3py 4.13 and FourPhonon 1.3, with our own scripts for the force constants", "known_error": "In our test of r²SCAN near 300 K on 44 crystals that are bonded in three dimensions, it lay typically 13% above single crystals' measured values and 50% above polycrystals', and one in ten was off by a factor of 2. None of those was a metal or a magnet, or held hydrogen."}, "notes": ["The crystal is taken as perfectly ordered, and any mixing of its elements on one kind of site, as in a solid solution, would usually lower the conductivity, and greatly if their masses differ widely.", "The conductivity is a mean over directions, for the perfect lattice as it is at 0 K, whether or not that survives to this temperature.", "The force constants were fitted to the forces in 72 randomly displaced supercells, with Born charges found by perturbation theory with PBEsol+U, on the crystal as relaxed in that, with a U of 3.5 eV on Fe.", "The strongest bonds set the cubic forces' share, which says little of a loosely held atom.", "The carriers' medians are weighted by the heat that each mode carries, and that of the free path needn't be the product of the other two. These medians follow whichever modes still carry the heat, so more scattering can raise them.", "Branches are counted from the lowest at each wavevector.", "The phonons' mesh has 1,859 wavevectors, and a listed mode's share of the heat is that of all its equivalent wavevectors together. The modes nearest Γ also stand for the longer waves that the mesh misses, so their shares, and those of the lowest frequencies, depend on the mesh. The four-phonon rates are sampled at random, so the lifetime and share of a mode that is scattered mostly that way can be far off.", "Tunnelling between branches is in the conductivity, and is left out of the shares of the heat and of the medians.", "The grains' walls are taken to scatter every phonon. The values by axis within one grain have the bulk crystal's tunnelling.", "The heat capacity and the diffusivity too are the vibrations' alone.", "Wavevectors q are in the reciprocal axes of the conventional cell.", "The remaining notes are on the crystal's structure and ground state.", "r²SCAN can choose the wrong magnetic order, or give one to a crystal that really has none."], "caution": "The crystal's structure or ground state is in some doubt; see the notes after the results.", "structure": {"cell": {"a": 5.442, "c": 5.73}, "sites": [["Fe", "1a", 0, 0, 0], ["Ga", "2f", 0.5, 0, 0.5], ["Se", "4n", 0.2619, 0.2619, 0.2418]], "relaxed_in": "r²SCAN", "starting_structure": "a calculated one from the Materials Project"}, "values": {"conductivity_W_per_m_K": 5.1, "conductivity_by_axis_W_per_m_K": {"a": 5.5, "b": 5.5, "c": 4.4}, "isotopically_pure_conductivity_W_per_m_K": 5.2, "conductivity_in_100_nm_grains_W_per_m_K": 3.2, "conductivity_by_axis_within_one_100_nm_grain_W_per_m_K": {"a": 3.6, "b": 3.6, "c": 2.5}, "frequency_below_which_heat_is_carried_in_100_nm_grains_cm-1": {"50%": 52, "90%": 103}, "percent_of_heat_by_the_lowest_three_branches_in_100_nm_grains": 73, "lattice_thermal_diffusivity_mm2_per_s": 3.1, "isochoric_heat_capacity_MJ_per_m3_K": 1.68, "heat_carriers": {"median_free_path_nm": 47, "median_speed_km_per_s": 2.1, "median_lifetime_ps": 22, "percent_of_heat_capacity_that_carries_half_the_heat": 1.5}, "frequency_below_which_heat_is_carried_cm-1": {"50%": 43, "90%": 91}, "percent_of_heat_by_frequency_cm-1": {"0 to 20": 15, "20 to 40": 30, "40 to 60": 30, "60 to 80": 10, "80 to 100": 8, "100 to 120": 3, "over 120": 4}, "percent_of_heat_by_branch": {"1": 33, "2": 25, "3": 25, "4": 2, "5": 2, "6": 3, "7 to 21": 11}, "modes_that_carry_the_most_heat": [{"branch": 3, "at": "q = (1/13, 0, 0)", "equivalent_wavevectors": 4, "frequency_cm-1": 17, "speed_km_per_s": 3.7, "lifetime_ps": 140, "percent_of_heat": 3.3}, {"branch": 3, "at": "q = (1/13, 0, 1/11)", "equivalent_wavevectors": 8, "frequency_cm-1": 28, "speed_km_per_s": 3.8, "lifetime_ps": 64, "percent_of_heat": 3.1}, {"branch": 1, "at": "q = (1/13, 0, 0)", "equivalent_wavevectors": 4, "frequency_cm-1": 12, "speed_km_per_s": 2.4, "lifetime_ps": 170, "percent_of_heat": 1.8}, {"branch": 3, "at": "q = (0, 0, 1/11)", "equivalent_wavevectors": 2, "frequency_cm-1": 20, "speed_km_per_s": 3.6, "lifetime_ps": 120, "percent_of_heat": 1.8}, {"branch": 1, "at": "q = (1/13, 0, 1/11)", "equivalent_wavevectors": 8, "frequency_cm-1": 13, "speed_km_per_s": 1.9, "lifetime_ps": 120, "percent_of_heat": 1.5}, {"branch": 1, "at": "q = (2/13, 1/13, 0)", "equivalent_wavevectors": 8, "frequency_cm-1": 21, "speed_km_per_s": 3.0, "lifetime_ps": 58, "percent_of_heat": 1.4}, {"branch": 3, "at": "q = (1/13, 1/13, 1/11)", "equivalent_wavevectors": 8, "frequency_cm-1": 37, "speed_km_per_s": 4.1, "lifetime_ps": 27, "percent_of_heat": 1.4}, {"branch": 2, "at": "q = (1/13, 0, 1/11)", "equivalent_wavevectors": 8, "frequency_cm-1": 20, "speed_km_per_s": 2.8, "lifetime_ps": 48, "percent_of_heat": 1.3}], "heat_capacity_weighted_anharmonic_linewidth_percent_of_frequency": 1.6, "cubic_forces_at_classical_thermal_displacements_percent_of_harmonic": 26, "four_phonon_percent_of_heat_carrying_phonons_scattering": 16, "tunnelling_percent_of_conductivity": 2}, "ground_state": {"method": "r²SCAN", "program": "dft", "energy_above_hull_meV_per_atom": 3, "magnetic_order": "antiferromagnetic"}, "notes_on_the_results": {"notes": ["The forces are those of the antiferromagnetic state that was calculated, at 0 K. Its spins then have less symmetry than the crystal, so the fit averages the force constants over their domains, and misses the harmonic forces by 1.1%. Heat that the spins carry is left out, and so is their scattering of phonons. That scattering would lower the lattice's part, above all where the spins are disordered. In our test at 300 K, MnF₂, MnO and MnTe, and NiO and Fe₂O₃ with a U, came out at 0.7 to 1.4 times their measured conductivities, but Cr₂O₃ at 3.4 times.", "The conductivity would be 20% higher without four-phonon scattering, and 2% lower in the relaxation-time approximation.", "Our own correction for the longest sound waves, which phono3py's mesh samples poorly, gives 9% of the conductivity.", "Tunnelling isn't calculated again for the mean values without four-phonon scattering, with one isotope of each element and in grains, but is held at 0.12 W/(m K).", "By the fitted force constants, the lowest optical mode at Γ is 77 cm⁻¹, moving the atoms mostly perpendicular to c, with 55% of its kinetic energy on Se, 24% on Ga and 21% on Fe; and the lowest mode of the waves that double the cell, at A, is 43 cm⁻¹, moving the atoms mostly perpendicular to c, with 56% of its kinetic energy on Se and 44% on Ga.", "A separate calculation of its harmonic spectrum, by frozen waves, found no imaginary mode at its own wavevectors.", "The remaining notes are on the crystal's structure and ground state.", "Without a U, the gap in r²SCAN of a compound with moments on an open d shell can be several times too narrow."]}, "run_times": {"this_property": ["Drawing of randomly displaced supercells: 1 s on 4 vCPUs (AMD EPYC).", "r²SCAN single point, 76 runs (spin-polarised): from 24 s (56 atoms, 4 k-points) to 2.5 min (70 atoms, 12 k-points) on 16 vCPUs (AMD EPYC), summing to 68 min.", "PBEsol+U single point, 5 runs (14 atoms, spin-polarised): from 7 s (16 k-points, light settings) to 31 s (128 k-points) on 4 vCPUs (AMD EPYC), summing to 80 s.", "PBEsol+U search for the lowest filling of the orbitals, 2 runs (14 atoms, 8 k-points, spin-polarised, light settings): 8 to 25 s each on 4 vCPUs (AMD EPYC).", "PBEsol+U relaxation (14 atoms, 32 k-points, spin-polarised, 5 steps): 28 s on 4 vCPUs (AMD EPYC).", "PBEsol+U single point with band energies, 2 runs (14 atoms, 128 k-points, spin-polarised): 20 s (bands at 19 k-points) and 32 s (bands at 58 k-points) on 16 vCPUs (AMD EPYC).", "PBEsol+U DFPT permittivity and Born charges with their ground state (14 atoms, 64 k-points, 576-point k-mesh for the field's response in a reduced basis, spin-polarised): 13 min on 32 vCPUs (AMD EPYC).", "phono3py and FourPhonon, phonon Boltzmann transport with three-phonon scattering and randomly sampled four-phonon processes, after a fit of force constants to given forces (7 atoms, 1,859 three-phonon q-points): 4.3 min on 16 vCPUs (AMD EPYC).", "Together these used 27 vCPU-hours."]}}